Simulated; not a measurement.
{"series": "Capture at the (0/-1) level of Os on a group-IV site, in several hosts", "what_changes": "the host", "about": "These values are gathered from the members' own records, and the series may have further members that aren't given here. A pair of members is compared in the methods that have both. The methods disagree on it if two put it in opposite orders, each by more than any stated margin, and it's otherwise too close to tell if one is within that margin. Signs are counted likewise. A percentage is null where the mean size is within the margin. Agreement between methods doesn't show that they're right.", "quantities": [{"quantity": "the level above the valence band, in eV", "methods_and_checks": ["DFT, in supercells of 120 to 224 sites, with the screened hybrid HSE06, r²SCAN with 1/ε∞ of exact exchange (DD-r²SCAN), the middle-range hybrid HISS and plain r²SCAN. Each has its own band edges and its own curves, along the line between the two charges' minima. A small v is a vacancy. HSE06's levels passed their lab check, missing 55 measured ones, mostly in Si, Ge and GaN, by 0.13 eV on average (10% of the gap), while HISS's and r²SCAN's failed it. HSE06's differences within a host missed by 0.14 eV, nearly their own mean size, its only three in oxides were about 0.4 eV too shallow, and no gate oxide or silicon nitride was checked."], "members": [{"member": "Os_Ge in germanium", "note": "It's outside the gap in DD-r²SCAN and r²SCAN.", "HSE06": 0.78, "DD-r²SCAN": 0.74, "HISS": 0.92, "r²SCAN": 0.53}, {"member": "Os_Si in 4H-SiC", "note": "It lies on the hexagonal site of Si.", "HSE06": 2.81, "DD-r²SCAN": 2.97, "HISS": 3.15, "r²SCAN": 2.43}, {"member": "Os_C in diamond", "note": "It's outside the gap in r²SCAN.", "HSE06": 5.07, "DD-r²SCAN": 5.25, "HISS": 5.55, "r²SCAN": 4.54}], "agreement": {"margin": 0.03, "all methods": {"on_each_member's_sign": {"agree": 3, "disagree": 0}, "on_each_pair's_order": {"agree": 3, "disagree": 0}}, "DD-r²SCAN against HSE06": {"on_each_member's_sign": {"agree": 3, "disagree": 0}, "on_each_pair's_order": {"agree": 3, "disagree": 0}, "mean_difference": 0.1, "mean_absolute_difference_as_percent_of_the_mean_size": 4.4, "mean_absolute_difference_in_changes_between_members_as_percent_of_their_mean_size": 5.1}, "HISS against HSE06": {"on_each_member's_sign": {"agree": 3, "disagree": 0}, "on_each_pair's_order": {"agree": 3, "disagree": 0}, "mean_difference": 0.32, "mean_absolute_difference_as_percent_of_the_mean_size": 11.1, "mean_absolute_difference_in_changes_between_members_as_percent_of_their_mean_size": 7.9}, "r²SCAN against HSE06": {"on_each_member's_sign": {"agree": 3, "disagree": 0}, "on_each_pair's_order": {"agree": 3, "disagree": 0}, "mean_difference": -0.387, "mean_absolute_difference_as_percent_of_the_mean_size": 13.4, "mean_absolute_difference_in_changes_between_members_as_percent_of_their_mean_size": 6.5}}}, {"quantity": "the mean of the two charges' relaxation energies, in eV", "methods_and_checks": ["DFT, in supercells of 120 to 224 sites, with the screened hybrid HSE06, r²SCAN with 1/ε∞ of exact exchange (DD-r²SCAN), the middle-range hybrid HISS and plain r²SCAN. Each has its own band edges and its own curves, along the line between the two charges' minima. A small v is a vacancy. These missed their lab check: 20 in HSE06, mostly in GaN, were too large by 0.17 eV on average (53% of their mean), as an offset and not a factor, though changes within a host were good to 28%."], "members": [{"member": "Os_Ge in germanium", "note": "HSE06's and DD-r²SCAN's rest on an extended curve."}, {"member": "Os_Si in 4H-SiC", "note": "It lies on the hexagonal site of Si.", "HSE06": 0.26, "DD-r²SCAN": 0.28, "HISS": 0.3, "r²SCAN": 0.24}, {"member": "Os_C in diamond", "HSE06": 0.29, "DD-r²SCAN": 0.29, "HISS": 0.32, "r²SCAN": 0.19}]}, {"quantity": "the classical barrier to capturing an electron, in eV, where the level is in the gap and the curves give one under 2.5", "methods_and_checks": ["DFT, in supercells of 120 to 224 sites, with the screened hybrid HSE06, r²SCAN with 1/ε∞ of exact exchange (DD-r²SCAN), the middle-range hybrid HISS and plain r²SCAN. Each has its own band edges and its own curves, along the line between the two charges' minima. A small v is a vacancy. These missed their lab check: half of 16 in HSE06 were 0.12 to 2.3 eV where the measured activation energy is under 0.09, so a high one doesn't show that the real capture is slow."], "members": [{"member": "Os_Ge in germanium", "note": "HSE06's and HISS's rest on an extended curve.", "HSE06": 0.02, "HISS": 0.0}, {"member": "Os_Si in 4H-SiC", "note": "It lies on the hexagonal site of Si.", "HISS": 0.05, "r²SCAN": 0.0}, {"member": "Os_C in diamond", "note": "DD-r²SCAN's and HISS's rest on an extended curve.", "HSE06": 0.0, "HISS": 0.05}]}]}